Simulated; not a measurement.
{"material": "amorphous SiO₂/largely crystalline HfO₂ with an oxide layer of 50% Eu and 50% Zr", "family": "dipole layers between amorphous silica and largely crystalline hafnia", "design": {"dopant": "Zr", "codopant": "Eu", "share": 50}, "added_cations_1e14_per_cm2": {"Eu": 3.63, "Zr": 3.63}, "method": "Learned potentials made this structure. NEP89 quenched the two films, and PET-MAD relaxed them, and then, with every mass set to 25 u, melted the middle of the stack at 5000 K, held it at 3200 K for 4.5 ps, cooled it to 1400 K in 9 ps and then to 100 K, and relaxed it. r²SCAN in VASP at 420 eV (PAW, Γ point, dipole correction) then relaxed it for up to 12 steps, towards 0.12 eV/Å. Atoms tagged 0 stayed where the potentials put them, and those tagged 2 moved as one body. A threshold shift is the vacuum step of a blank, which is the same stack with a layer of HfO₂, less this stack's. The learned potential is poor for open 4f shells, so it melted Y in place of Eu, and only the DFT relaxation tells the two apart. There Eu is trivalent, with its 4f electrons held in the core, so their levels are left out of the gap. Our DFT code has no PAW file of Eu, Gd or Yb with 4f in the core, so VASP calculated these cells. The undoped ones are our DFT code's.", "check_against_measurements": "This method missed its check: for six elements, differences between mean shifts were 0.32 V off, where 0.25 was allowed and predicting no change gives 0.44. That supports a large change's direction, and not its size. The other quantities are unchecked. No measured shift was compared for Eu. No measured shift was compared for Zr.", "limits": "There is no silicon channel, gate metal or fixed charge, and the layer was put at the interface by hand. The potentials have no explicit long-range electrostatics. PET-MAD's energies favour large dipoles more than r²SCAN's do, so it probably exaggerates differences between layers. The slab's free faces can set its gap. The melt's height is fixed by an assumed volume for each oxide, which the added thickness mostly repeats.", "note": "This is one small glass. Its step scatters from glass to glass by 0.6 to 1.2 V, depending on the layer, so only the mean of many is a prediction. A state's shares are of its weight inside VASP's PAW spheres, and another division would give other shares.", "zero_of_the_shifts": "The blank only adds HfO₂ to HfO₂, which should shift nothing, yet its vacuum step lies 0.26 ± 0.05 V from that of the stack with no layer, for an unknown cause. So the zero of these shifts is unsure by about that much, and those from the blank were mostly more negative than the measured ones.", "threshold_shift_of_all_cells_V": {"mean": -0.274, "standard_error": 0.07, "cells": 127, "mean_from_the_stack_with_no_layer": -0.013}, "r2SCAN": {"vacuum_step_hafnia_less_silica_eV": -1.662, "slab_gap_eV": 3.784, "highest_filled_state_shares": {"Si": 0.0, "O": 0.91, "Hf": 0.08, "Eu": 0.0, "Zr": 0.0}, "lowest_empty_state_shares": {"Si": 0.0, "O": 0.16, "Hf": 0.83, "Eu": 0.0, "Zr": 0.0}, "threshold_shift_V": -0.255, "largest_force_left_eV_per_angstrom": 0.114, "dopants": {"Eu": {"effective_coordination_number": 5.4, "oxygen_bond_angstrom": 2.34, "share_of_its_oxygens_on_Si": 0.45, "share_of_its_oxygens_on_Hf": 0.64}, "Zr": {"effective_coordination_number": 4.83, "oxygen_bond_angstrom": 2.069, "share_of_its_oxygens_on_Si": 0.38, "share_of_its_oxygens_on_Hf": 0.67}}, "Si_O_Si_bridges": 39, "oxygens_on_one_Si": 18, "O_O_bonds": 0}, "structure_from_the_learned_potentials": {"cell_angstrom": [10.5, 10.5, 29.0], "elements": "Si Si O O Si O Si O O O O O Si O O O Si O O O O Si O O Si O O O O O Si O O O O O O Si O O Si O O O Si O O O O O O Si O Si O O O Si O Si Si O Si Si Si Si Si O Si O Si O O O O Hf O Hf O O Hf O O Hf Hf Hf O Hf Hf O Hf O O O O O O O O Hf Hf O O O Hf Hf O Hf O O O O O Hf O O Hf Hf O O O Hf O O O O O Hf O O O Hf Hf O O O O Hf Hf Hf O O O O O O O Eu O O Eu O O O Zr Eu Zr O O Zr O Zr O O O Eu", "tags": "1110110010101001010011110011100110001110111001110010000001111010000001102221222211111211211112222121222122122211211222111121112111222122112121211111111111111111111111", "positions_angstrom": [[0.678, 8.021, 10.571], [1.33, 4.984, 10.976], [9.734, 7.732, 9.794], [8.092, 8.083, 7.636], [0.281, 3.077, 8.918], [8.745, 2.572, 12.54], [3.524, 4.917, 7.661], [3.116, 3.634, 6.717], [1.854, 8.864, 9.768], [4.098, 6.416, 5.169], [5.016, 2.137, 8.906], [0.769, 2.7, 5.74], [2.852, 0.555, 15.134], [2.774, 8.664, 6.139], [2.64, 6.227, 7.302], [7.146, 1.368, 9.866], [5.498, 5.743, 5.801], [0.858, 4.505, 9.462], [1.29, 6.825, 5.213], [4.812, 10.078, 5.733], [4.509, 8.183, 9.849], [4.746, 3.497, 9.82], [1.334, 6.589, 10.926], [3.875, 0.0, 10.721], [6.309, 0.128, 5.927], [5.06, 5.32, 7.308], [6.349, 9.193, 11.56], [4.625, 7.4, 12.418], [3.544, 4.398, 9.198], [6.863, 2.955, 7.371], [2.055, 2.389, 6.696], [6.057, 4.396, 9.67], [4.391, 0.347, 15.781], [10.346, 6.828, 7.554], [1.585, 2.335, 8.254], [8.13, 5.674, 8.649], [2.113, 0.48, 16.596], [9.257, 4.97, 15.195], [8.169, 2.03, 15.068], [6.619, 6.899, 5.745], [9.354, 3.507, 11.389], [9.96, 2.532, 10.213], [6.621, 6.745, 10.637], [3.594, 10.123, 8.168], [2.75, 7.057, 5.908], [8.247, 4.596, 10.983], [10.435, 6.02, 15.452], [0.108, 4.394, 11.968], [6.418, 1.572, 5.168], [9.166, 7.465, 5.314], [10.092, 3.69, 14.511], [3.431, 10.082, 6.562], [10.021, 4.987, 5.803], [7.791, 7.989, 6.028], [2.642, 0.963, 6.198], [6.151, 4.342, 5.194], [6.517, 0.387, 7.512], [5.465, 7.802, 11.132], [0.371, 8.808, 11.95], [3.405, 9.392, 9.627], [9.324, 2.273, 14.029], [9.66, 3.036, 7.723], [7.241, 5.386, 10.007], [9.029, 7.041, 8.475], [10.364, 6.546, 5.944], [6.956, 3.012, 5.737], [6.589, 1.735, 8.398], [8.534, 3.008, 5.341], [9.867, 3.431, 6.148], [2.566, 4.393, 11.776], [6.812, 9.705, 13.064], [7.341, 9.453, 5.475], [6.02, 7.392, 23.826], [8.412, 9.141, 21.818], [3.212, 0.392, 23.773], [6.466, 5.752, 19.956], [5.691, 2.142, 22.015], [9.829, 0.388, 22.304], [6.019, 0.393, 23.826], [3.162, 9.143, 21.816], [8.035, 8.817, 15.462], [8.6, 4.464, 16.613], [2.155, 3.939, 20.166], [1.386, 2.145, 19.797], [6.622, 5.576, 16.206], [7.163, 9.141, 23.403], [2.327, 7.612, 19.437], [6.339, 1.957, 19.717], [4.578, 7.392, 22.299], [2.237, 0.13, 19.369], [0.987, 9.12, 19.85], [10.345, 0.424, 20.219], [5.372, 1.798, 17.922], [5.691, 5.641, 22.014], [3.162, 2.143, 21.817], [0.77, 0.389, 23.829], [3.162, 5.645, 21.817], [7.906, 7.255, 16.788], [8.46, 3.893, 23.778], [9.408, 3.839, 18.407], [1.915, 5.639, 23.404], [6.019, 3.893, 23.828], [0.44, 9.141, 22.016], [2.934, 5.526, 18.2], [7.164, 5.641, 23.404], [1.915, 2.14, 23.404], [0.168, 2.252, 18.186], [7.164, 2.141, 23.404], [0.77, 3.89, 23.832], [3.21, 3.892, 23.772], [7.463, 7.713, 19.544], [5.006, 7.302, 20.158], [8.412, 2.143, 21.82], [4.077, 7.266, 18.037], [10.148, 8.974, 18.325], [3.212, 7.392, 23.775], [9.827, 7.39, 22.304], [4.578, 3.893, 22.3], [2.336, 9.732, 14.247], [10.181, 3.893, 20.243], [3.007, 2.351, 18.437], [1.441, 5.719, 19.865], [0.44, 5.64, 22.017], [10.003, 8.86, 15.303], [8.174, 5.362, 19.044], [10.335, 7.282, 20.254], [0.439, 2.14, 22.019], [3.641, 0.471, 17.906], [5.121, 6.86, 16.029], [8.391, 9.63, 13.458], [0.771, 7.39, 23.829], [1.916, 9.139, 23.403], [9.827, 3.89, 22.305], [4.832, 9.182, 18.234], [8.461, 7.392, 23.779], [8.461, 0.39, 23.777], [4.943, 0.449, 20.213], [6.087, 9.205, 19.843], [4.579, 0.393, 22.301], [1.75, 5.984, 16.291], [5.69, 9.143, 22.013], [2.723, 7.708, 16.628], [8.412, 5.644, 21.819], [0.25, 5.678, 18.154], [2.53, 6.053, 14.457], [7.41, 0.142, 19.544], [5.631, 3.867, 20.156], [9.159, 0.522, 18.237], [6.185, 0.717, 13.042], [5.565, 3.816, 16.136], [6.266, 1.565, 15.8], [10.478, 1.155, 13.895], [4.726, 2.841, 11.295], [5.545, 5.636, 18.152], [5.516, 1.036, 11.108], [2.047, 3.869, 13.793], [9.12, 7.174, 18.479], [2.577, 4.093, 16.16], [7.874, 5.558, 14.56], [3.989, 3.855, 17.538], [6.221, 8.845, 14.331], [0.24, 9.697, 13.709], [2.807, 1.914, 14.289], [7.959, 2.483, 18.617], [7.673, 10.331, 16.608], [3.898, 7.807, 14.393]]}, "structure_after_r2SCAN": {"cell_angstrom": [10.5, 10.5, 29.0], "elements": "Si Si O O Si O Si O O O O O Si O O O Si O O O O Si O O Si O O O O O Si O O O O O O Si O O Si O O O Si O O O O O O Si O Si O O O Si O Si Si O Si Si Si Si Si O Si O Si O O O O Hf O Hf O O Hf O O Hf Hf Hf O Hf Hf O Hf O O O O O O O O Hf Hf O O O Hf Hf O Hf O O O O O Hf O O Hf Hf O O O Hf O O O O O Hf O O O Hf Hf O O O O Hf Hf Hf O O O O O O O Eu O O Eu O O O Zr Eu Zr O O Zr O Zr O O O Eu", "tags": "1110110010101001010011110011100110001110111001110010000001111010000001102221222211111211211112222121222122122211211222111121112111222122112121211111111111111111111111", "positions_angstrom": [[0.696, 7.97, 10.527], [1.304, 4.943, 10.942], [9.733, 7.705, 9.798], [8.092, 8.083, 7.636], [0.271, 3.054, 8.916], [8.752, 2.552, 12.591], [3.524, 4.917, 7.661], [3.116, 3.634, 6.717], [1.866, 8.78, 9.697], [4.098, 6.416, 5.169], [5.006, 2.11, 8.918], [0.769, 2.7, 5.74], [3.047, 0.293, 14.902], [2.774, 8.664, 6.139], [2.64, 6.227, 7.302], [7.143, 1.37, 9.872], [5.498, 5.743, 5.801], [0.794, 4.508, 9.43], [1.29, 6.825, 5.213], [4.812, 10.078, 5.733], [4.534, 8.141, 9.675], [4.72, 3.479, 9.832], [1.336, 6.545, 10.932], [3.856, -0.087, 10.713], [6.309, 0.128, 5.927], [5.06, 5.32, 7.308], [6.352, 9.16, 11.346], [4.577, 7.327, 12.197], [3.536, 4.384, 9.19], [6.863, 2.955, 7.371], [2.055, 2.389, 6.696], [6.038, 4.365, 9.669], [4.49, -0.224, 15.538], [10.346, 6.828, 7.554], [1.585, 2.335, 8.254], [8.13, 5.674, 8.649], [2.255, 0.388, 16.319], [9.26, 4.99, 15.031], [8.461, 1.745, 15.128], [6.619, 6.899, 5.745], [9.346, 3.456, 11.39], [9.975, 2.48, 10.222], [6.66, 6.712, 10.584], [3.594, 10.123, 8.168], [2.75, 7.057, 5.908], [8.225, 4.512, 10.956], [10.354, 6.107, 15.398], [0.098, 4.351, 11.946], [6.418, 1.572, 5.168], [9.166, 7.465, 5.314], [10.167, 3.698, 14.489], [3.431, 10.082, 6.562], [10.021, 4.987, 5.803], [7.791, 7.989, 6.028], [2.642, 0.963, 6.198], [6.151, 4.342, 5.194], [6.517, 0.387, 7.512], [5.469, 7.756, 10.963], [0.412, 8.794, 11.883], [3.4, 9.335, 9.577], [9.472, 2.247, 14.022], [9.66, 3.036, 7.723], [7.246, 5.335, 9.98], [9.029, 7.041, 8.475], [10.364, 6.546, 5.944], [6.956, 3.012, 5.737], [6.589, 1.735, 8.398], [8.534, 3.008, 5.341], [9.867, 3.431, 6.148], [2.56, 4.257, 11.622], [6.913, 9.571, 12.836], [7.341, 9.453, 5.475], [6.079, 7.076, 23.456], [8.471, 8.825, 21.448], [3.271, 0.075, 23.403], [6.534, 5.454, 19.621], [5.75, 1.826, 21.644], [9.888, 0.072, 21.934], [6.078, 0.076, 23.456], [3.221, 8.827, 21.446], [8.042, 8.59, 15.196], [8.548, 4.424, 16.403], [2.115, 3.621, 19.88], [1.388, 1.826, 19.453], [6.563, 5.361, 15.891], [7.222, 8.825, 23.033], [2.364, 7.315, 19.157], [6.384, 1.651, 19.333], [4.637, 7.076, 21.929], [2.263, -0.212, 19.015], [0.984, 8.812, 19.494], [10.393, 0.119, 19.852], [5.387, 1.534, 17.549], [5.75, 5.325, 21.644], [3.221, 1.827, 21.446], [0.829, 0.072, 23.459], [3.221, 5.329, 21.447], [7.848, 7.077, 16.51], [8.519, 3.577, 23.408], [9.438, 3.532, 18.08], [1.974, 5.323, 23.034], [6.078, 3.577, 23.457], [0.499, 8.824, 21.646], [3.006, 5.22, 17.964], [7.224, 5.325, 23.034], [1.974, 1.824, 23.034], [0.223, 1.986, 17.814], [7.223, 1.825, 23.034], [0.829, 3.574, 23.462], [3.269, 3.576, 23.402], [7.506, 7.385, 19.203], [5.06, 6.994, 19.832], [8.47, 1.827, 21.449], [4.097, 6.974, 17.784], [10.157, 8.63, 17.996], [3.27, 7.076, 23.405], [9.886, 7.073, 21.934], [4.638, 3.577, 21.93], [2.321, 9.598, 14.003], [10.156, 3.507, 19.904], [3.086, 2.047, 18.238], [1.502, 5.42, 19.574], [0.498, 5.324, 21.647], [9.979, 9.076, 15.234], [8.261, 5.05, 18.81], [10.375, 6.961, 19.904], [0.498, 1.824, 21.649], [3.734, 0.166, 17.668], [5.064, 6.63, 15.776], [8.494, 9.573, 13.201], [0.83, 7.074, 23.459], [1.975, 8.822, 23.033], [9.886, 3.573, 21.935], [4.869, 8.858, 17.955], [8.52, 7.076, 23.408], [8.52, 0.074, 23.406], [4.995, 0.145, 19.841], [6.177, 8.895, 19.497], [4.638, 0.077, 21.931], [1.738, 5.697, 16.086], [5.749, 8.826, 21.643], [2.664, 7.408, 16.432], [8.47, 5.328, 21.449], [0.325, 5.305, 17.866], [2.432, 5.781, 14.246], [7.451, -0.148, 19.146], [5.639, 3.558, 19.78], [9.202, 0.229, 17.689], [6.263, 0.585, 12.974], [5.589, 3.593, 15.802], [6.254, 1.321, 15.341], [10.769, 1.31, 13.707], [4.726, 2.796, 11.307], [5.63, 5.371, 17.826], [5.488, 0.986, 11.063], [2.145, 3.484, 13.615], [9.163, 6.814, 18.094], [2.615, 3.806, 15.937], [7.898, 5.474, 14.291], [4.048, 3.54, 17.288], [6.36, 8.581, 14.004], [0.247, 9.764, 13.578], [3.315, 1.643, 14.077], [7.973, 2.215, 18.252], [7.484, 10.048, 16.281], [3.793, 7.631, 14.19]]}, "run_times": ["melt and quench of 2 cells with the learned potential PET-MAD, 64 runs (166 atoms): 3,130 to 5,239 s each on 4 vCPUs (AMD EPYC, Intel Xeon).", "r²SCAN relaxation in VASP, 128 runs (166 atoms): 823 to 12,157 s each on 16 vCPUs (AMD EPYC, Intel Xeon).", "HSE06 single point in VASP, 4 runs (166 atoms): 1,653 to 2,322 s each on 16 vCPUs (AMD EPYC, Intel Xeon)."]}